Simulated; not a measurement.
{"material": "amorphous Sn₆₂Zn₃₈ oxide", "family": "amorphous oxide semiconductors", "design": {"base": "Sn", "second": "Zn", "second_percent": 38, "third": null, "third_percent": 0, "fourth": null, "fourth_percent": 0}, "nominal_atomic_percent": {"O": 61.83, "Sn": 23.66, "Zn": 14.5}, "method": "The learned potential PET-MAD-S 1.6 cooled 6 melts of about 101 atoms (starting temperature 3200 to 3600 K) at 71 to 230 K/ps, with its pressure corrected to DFT's, to 45% of their starting temperature, and then to 300 K in a few ps. r²SCAN+rVV10 then relaxed each glass's atoms and volume at 0 K. Springs kept the hot anions from pairing. So fast a quench leaves more disorder than a real glass has, and the composition may really crystallise or unmix. VASP then calculated the cells in r²SCAN+rVV10 at one k-point, without spin. A cell counts as relaxed if no force is over 0.15 eV/Å. A learned potential proposes how the ions follow a strain or a field, and directions in which it slides are pinned. That can leave one cell's modulus a fifth too high. The moduli are Voigt's averages, an upper bound. Neighbours are counted within 1.32 times the cation's usual distance to its three nearest anions, and their means are over the cations. The mean bond length averages each kind of bond's median. The formation energy is from the elements' crystals and molecules, whose runs had their own cutoff and k-meshes, with no correction. The electrons' responses are plain r²SCAN's. ε∞ is from our DFT code, by perturbation theory on a 3×3×3 mesh, with the cells as VASP had relaxed them. The ions' part of κ is VASP's, with Born charges from a finite field at one k-point. The spectrum is VASP's, of independent electrons on a 3×3×3 mesh, with the empty bands raised by HSE06's shift. Tauc's line is fitted where α is 30,000 to 200,000 per cm, and no gap is given where it ends well below the cells' lowest transitions. The index is at 633 nm, from our DFT code's ε∞, with that spectrum's dispersion.", "check_against_measurements": {"summary": "Against measurements on dense films and bulk glasses of oxides and oxynitrides, this method's mean error, and its root-mean-square error in a change, were: density 1% low and 5% (45 cases); Young's modulus 18% low and 21% (29 cases); index 1% high and 3% (34 cases); dielectric constant κ 3% low and 37% (76 cases); Tauc gap 13% low and 23% (31 cases, and 1 with no value). Over amorphous materials of all sorts, they were 1% high and 2% for 50 bond lengths, and 1% high and 13% for 53 coordination numbers. No formation energy or thermal conductivity was compared. Those cases had ε∞ from VASP's finite field at one k-point, so the index and κ with our DFT code's ε∞ haven't been compared with measurements.", "properties": {"density": {"bar": "met", "least_change_taken_as_resolved": "12%"}, "Young's modulus": {"bar": "missed, with an error in a change of 21% (23% among films), against a bar of 11% and 64% for predicting no change", "least_change_taken_as_resolved": "26%"}, "refractive index": {"bar": "missed, with an error in a change of 4.1% among films, against a bar of 3.5% and 19% for predicting no change", "least_change_taken_as_resolved": "7%"}, "dielectric constant κ": {"bar": "missed, with an error in a change of 37% (45% among films), against a bar of 15% and 90% for predicting no change", "least_change_taken_as_resolved": "57%"}, "mean bond length": {"bar": "missed, with an error in a change of 2.7% among films, against a bar of 2% and 22% for predicting no change", "least_change_taken_as_resolved": "4%"}, "mean coordination number": {"bar": "missed, with an error in a change of 13% (15% among films), against a bar of 10% and 69% for predicting no change", "least_change_taken_as_resolved": "17%"}}}, "density_g_per_cm3": {"mean": 6.298, "standard_error": 0.037, "cells": 6}, "youngs_modulus_gpa": {"mean": 108.836, "standard_error": 3.942, "cells": 6}, "refractive_index": {"mean": 2.117, "standard_error": 0.004, "cells": 4}, "static_dielectric_constant": {"mean": 15.683, "standard_error": 0.532, "cells": 4}, "mean_coordination": {"mean": 5.358, "standard_error": 0.069, "cells": 6}, "mean_bond_length_angstrom": {"mean": 2.048, "standard_error": 0.004, "cells": 6}, "formation_energy_ev_per_atom": {"mean": -1.7, "standard_error": 0.004, "cells": 6}, "reuss_lower_bound_on_youngs_modulus_gpa": 96.563, "neighbours": {"O": {"Sn": {"number": 2.242, "median_distance_angstrom": 2.065}, "Zn": {"number": 1.064, "median_distance_angstrom": 2.013}}, "Sn": {"O": {"number": 5.854, "median_distance_angstrom": 2.065}}, "Zn": {"O": {"number": 4.545, "median_distance_angstrom": 2.013}}}, "notes_on_the_results": {"remarks": ["1 of the 6 melts showed Bragg peaks at first, and ended amorphous only when cooled again, faster.", "HSE06's highest filled and lowest empty levels at Γ, which may be a defect's, lie 2.18, 2.36, 2.32, 2.42 eV apart in the cells. It puts the six levels on each side of the gap 1.19 eV further apart, on average, than r²SCAN does.", "No Tauc gap is given, since the fitted line ends below the cells' lowest transitions.", "The cells' own indices are 2.109, 2.120, 2.127, 2.114, and those cells' mean density is 6.267 g/cm³."]}, "run_times": ["melt and quench on the learned potential PET-MAD-S 1.6, 5 runs (100 to 102 atoms): 2,978 to 4,493 s each on 16 vCPUs (AMD EPYC, Intel Xeon).", "r²SCAN response to a field in our DFT code, 4 runs (100 to 102 atoms): 28 to 34 s each on one H100."]}